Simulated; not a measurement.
{"formula": "MgTiIr2", "space_group": "Fm-3m", "property": "elastic stiffness", "method": {"name": "r²SCAN, from the stresses under strains of about 1% with the atoms relaxed, at 0 K", "program": "dft", "known_error": "In our tests of r²SCAN on semiconductors and insulators without moments, the bulk modulus was typically 6% from the measured one (167 crystals), and the shear modulus 4%, mostly too high (57)."}, "notes": ["The constants are the independent ones, in Voigt's notation.", "The first three moduli are a polycrystal's, as Hill's means of Reuss's and Voigt's bounds, and they give the sound speeds and the Debye temperature. The hydrostatic bulk modulus is a single crystal's, in the limit of zero pressure. The minimum conductivity is Cahill's estimate of what vibrations alone would carry in the same solid fully disordered, at high temperature, and isn't the crystal's.", "An elastically stable crystal can still have unstable vibrations.", "The values leave out spin–orbit coupling.", "The remaining notes are on the crystal's structure and ground state.", "In an intermetallic compound, boride, carbide or silicide of a transition metal, the gap in r²SCAN can be too wide as well as too narrow.", "With spin–orbit coupling a gap in r²SCAN is usually too narrow, so it needn't be nearer the real one than the gap without."], "values": {"bulk_modulus_GPa": 215, "shear_modulus_GPa": 126, "young_modulus_GPa": 317, "poisson_ratio": 0.25, "elastically_stable": true, "elastic_constants_GPa": {"C11": 372, "C12": 137, "C44": 133}, "density_g_per_cm3": 13.0, "hydrostatic_bulk_modulus_GPa": 215, "bulk_modulus_bounds_GPa": [215, 215], "shear_modulus_bounds_GPa": [126, 127], "universal_anisotropy_index": 0.02, "bulk_over_shear_modulus": 1.7, "young_moduli_along_x_y_z_GPa": [298, 298, 298], "linear_compressibilities_along_x_y_z_per_TPa": [1.55, 1.55, 1.55], "longitudinal_sound_speed_km_per_s": 5.43, "transverse_sound_speed_km_per_s": 3.11, "mean_sound_speed_km_per_s": 3.46, "debye_temperature_K": 422, "minimum_lattice_thermal_conductivity_W_per_m_K": 1.1}, "structure": {"cell": {"a": 6.153}, "sites": [["Mg", "4a", 0, 0, 0], ["Ti", "4b", 0.5, 0.5, 0.5], ["Ir", "8c", 0.25, 0.25, 0.25]], "relaxed_in": "r²SCAN", "starting_structure": "a calculated one from the Open Quantum Materials Database"}, "ground_state": {"method": "r²SCAN", "program": "dft", "energy_above_hull_meV_per_atom": 0, "magnetic_order": "none"}, "run_times": {"this_property": ["r²SCAN relaxation in a fixed cell for the elastic constants, 2 runs (4 atoms, 17×17×17 k-mesh, 3 steps): 36 s each on 16 vCPUs (AMD EPYC)."]}}